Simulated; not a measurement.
{"formula": "C15H14Cl2CuN6O2", "space_group": "P-1", "property": "orbital make-up of the electronic states", "method": {"name": "r²SCAN+rVV10, with Löwdin's projections of the states", "program": "our DFT code", "known_error": "In our tests on 61 crystals, our DFT code and VASP agreed within 0.05 eV on a centre and 1 point on a share nine times in ten, but another choice of orbitals often changes a share by 10 to 60% of itself, and typically moves a centre by 0.1 eV, or by 0.3 for an early metal's d and 0.7 for a metal's p."}, "notes": ["Our DFT code projects the states on free atoms' orbitals, made orthogonal by Löwdin's method, and our own script averages over energy, so counts and shares are approximate.", "A shell's centre is the mean energy of the middle 80% of its filled states, over all its element's atoms, and its marks are the means around their 10% and 90% points. Its count includes its share of the bonds, so a formally empty shell has one too.", "Energies are from the valence-band top, and states are counted down to −12 eV. A shell may have gaps between its marks, so its centre is a mean and needn't be a level. Weight in a distant band can pull a mark far out, and the centre too.", "The shares of the highest filled and the lowest empty state are means over any states that are degenerate with them. Those within 0.3 eV can differ, since a flatter band nearby can outweigh that state.", "The rest of the states lies in shells that aren't named, such as most elements' outer s, or in no orbital, as between the atoms. Most metals' empty p shells aren't projected on, so their neighbours' counts and shares take in part of that weight.", "The remaining notes are on the crystal's structure and ground state.", "Without a U, the gap in r²SCAN+rVV10 of a compound with moments on an open d shell can be several times too narrow.", "r²SCAN+rVV10 can choose the wrong magnetic order, or give one to a crystal that really has none."], "caution": "Some of these results are doubtful; see the notes after them.", "structure": {"cell": {"a": 9.342, "b": 9.38, "c": 11.768, "alpha": 95.6, "beta": 105.01, "gamma": 118.98}, "sites": [["Cu", "2i", 0.0001, 0.0875, 0.1322], ["C", "2i", 0.1187, 0.7465, 0.3512], ["C", "2i", 0.1893, 0.863, 0.4757], ["C", "2i", 0.2039, 0.7377, 0.9108], ["C", "2i", 0.2078, 0.6075, 0.8444], ["C", "2i", 0.2778, 0.8132, 0.5761], ["C", "2i", 0.3116, 0.4463, 0.5442], ["C", "2i", 0.313, 0.3059, 0.5682], ["C", "2i", 0.3335, 0.8391, 0.0245], ["C", "2i", 0.3393, 0.5733, 0.8834], ["C", "2i", 0.4032, 0.3827, 0.2882], ["C", "2i", 0.4055, 0.5267, 0.2639], ["C", "2i", 0.4515, 0.3194, 0.6628], ["C", "2i", 0.4561, 0.601, 0.6191], ["C", "2i", 0.4657, 0.8078, 0.063], ["C", "2i", 0.4696, 0.6787, 0.9937], ["O", "2i", 0.013, 0.4199, 0.6422], ["O", "2i", 0.4249, 0.8227, 0.5478], ["N", "2i", 0.0184, 0.3766, 0.2613], ["N", "2i", 0.0631, 0.7408, 0.8411], ["N", "2i", 0.0651, 0.5423, 0.7412], ["N", "2i", 0.2809, 0.2136, 0.237], ["N", "2i", 0.338, 0.126, 0.2901], ["N", "2i", 0.4947, 0.2354, 0.3746], ["H", "2i", 0.0553, 0.7859, 0.2809], ["H", "2i", 0.0844, 0.8675, 0.4972], ["H", "2i", 0.2188, 0.7332, 0.3287], ["H", "2i", 0.1911, 0.6837, 0.5778], ["H", "2i", 0.2043, 0.182, 0.5126], ["H", "2i", 0.2069, 0.4363, 0.4706], ["H", "2i", 0.2817, 0.9897, 0.4726], ["H", "2i", 0.3006, 0.5168, 0.1905], ["H", "2i", 0.3305, 0.9383, 0.0773], ["H", "2i", 0.3384, 0.4721, 0.8296], ["H", "2i", 0.3272, 0.8997, 0.6654], ["H", "2i", 0.4434, 0.2042, 0.6783], ["H", "2i", 0.4197, 0.3352, 0.9717], ["H", "2i", 0.4257, 0.1142, 0.8521], ["Cl", "2i", 0.046, 0.1687, 0.9577], ["Cl", "2i", 0.0929, 0.017, 0.7178]], "relaxed_in": "r²SCAN+rVV10", "starting_structure": "a measured one from the Crystallography Open Database"}, "values": {"filled_shells": {"Cu 3d": {"electrons_per_atom": 9.3, "centre_eV": -2.01, "lower_mark_eV": -4.0, "upper_mark_eV": -0.4}, "C 2p": {"electrons_per_atom": 2.8, "centre_eV": -5.23, "lower_mark_eV": -9.9, "upper_mark_eV": -1.4}, "O 2p": {"electrons_per_atom": 4.1, "centre_eV": -4.99, "lower_mark_eV": -10.0, "upper_mark_eV": -2.0}, "N 2p": {"electrons_per_atom": 3.0, "centre_eV": -5.45, "lower_mark_eV": -10.8, "upper_mark_eV": -1.4}, "H 1s": {"electrons_per_atom": 0.7, "centre_eV": -5.84, "lower_mark_eV": -10.1, "upper_mark_eV": -3.1}, "Cl 3p": {"electrons_per_atom": 5.6, "centre_eV": -1.86, "lower_mark_eV": -4.0, "upper_mark_eV": -0.5}}, "shares_within_0.3_eV_of_the_valence_band_top_percent": {"Cu 3d": 40, "Cl 3p": 37, "N 2p": 11, "C 2p": 4, "O 2p": 1, "the rest": 6}, "shares_within_0.3_eV_of_the_conduction_band_bottom_percent": {"Cu 3d": 53, "Cl 3p": 34, "N 2p": 5, "C 2p": 1, "the rest": 5}, "shares_of_the_highest_filled_state_percent": {"Cl 3p": 60, "Cu 3d": 25, "N 2p": 8, "C 2p": 2, "O 2p": 1, "the rest": 5}, "shares_of_the_lowest_empty_state_percent": {"Cu 3d": 56, "Cl 3p": 32, "N 2p": 5, "C 2p": 1, "the rest": 5}, "other_spins_edge_below_the_valence_band_top_eV": 0.01, "other_spins_edge_above_the_conduction_band_bottom_eV": 1.53, "top_and_bottom_have_opposite_spins": true}, "ground_state": {"method": "r²SCAN+rVV10", "program": "our DFT code", "energy_above_hull_meV_per_atom": 392, "magnetic_order": "ferromagnetic", "kind_of_order_is_decided_in_this_method": false}, "notes_on_the_results": {"notes": ["What a shell has below the lowest energy that is counted, as in the 2s bands of N, O and F, is left out, so its count can be short. That limit may run through a band here, so the marks and centres of N 2p and H 1s may depend on it.", "The remaining notes are on the crystal's structure and ground state.", "Its volume ends 5% smaller than in the measured structure from which it began. The calculation leaves out thermal and zero-point expansion.", "The magnetic order is undecided, since the lowest states are too close to rank with confidence.", "The gap depends on the order: in r²SCAN+rVV10 and on the same k-points, another state, with opposed spins and no net moment, has a gap that is 0.15 eV wider."]}, "run_times": {"this_property": ["Our DFT code, r²SCAN+rVV10 single point with density of states (80 atoms, 48 k-points, 280-point k-mesh for the density of states, spin-polarised): 11 min on 16 vCPUs (AMD EPYC)."]}}